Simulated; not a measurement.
{"material": "amorphous In₂O₃", "defect": "Nb in place of In", "method": "These results are calculated by density functional theory, in the hybrid HSE06 unless a key names another functional. The film is modelled by 6 periodic cells, with no surface, which were chosen from 8 for a low energy and a wide gap. First the learned potential PET-MAD-S 1.6 quenched them from the melt at about 60 K/ps, with springs to keep hot anions from pairing. r²SCAN then aged each by keeping whichever of over 100 local disturbances lowered it, and r²SCAN+rVV10 relaxed it to zero stress. Plain r²SCAN then relaxed its atoms once more. Each site is a random In atom of a cell. The film only relaxes about the defect, and isn't melted or annealed with it, so an impurity that was there during growth may be bonded otherwise. Our plane-wave PAW DFT code relaxed each charge at fixed volume and spin, first in r²SCAN (500 eV) from distorted starts and from the neighbouring charges' structures, and then in HSE06 (450 eV) from the best of those, at the k-point (¼, ¼, ¼), with Γ too for the band edges. Spin–orbit coupling and zero-point motion are left out. Charged cells have Kumagai and Oba's correction, and vertical levels that of Gake et al., both in our own code, with the film's dielectric constants from perturbation theory in r²SCAN, at Γ in one to three of its cells.", "known_error": "In our tests, mostly on vacancies, H and main-group guests in oxides and nitrides, a site's thermodynamic level in HSE06 moved by 0.05 eV in VASP at the same structures (root mean square), by 0.2 in a cell four times as large, and by 0.2 with 60% more starts, which moved a mean of six sites by 0.1. Most hardly moved, and a few by 1 eV or more. Those starts moved HSE06's vertical levels by 0.4 eV, and formation energies in both HSE06 and r²SCAN by 0.2, apart from two sites in Si₃N₄. Where we compared them, HSE06's gaps of such cells lay from about 1.5 eV under measured ones (SiO₂ and AlN) to about 1 over (Nb₂O₅), so whether a level near an edge is in a real film's gap isn't settled.", "check_against_measurements": "In HSE06, eleven vertical levels in amorphous oxides were 0.9 eV from measured absorption, photoemission and detrapping energies (root mean square), which misses our bar of 0.6, though an absorption also has the attraction that these leave out. The error in a change was 1.2 eV, against 2.1 for predicting none. HSE06's thermodynamic levels in two silicate glasses failed against redox potentials in melts: under 80% of pairs were in order, and changes were worse than predicting none. A melt compensates each charge and these cells don't, and the errors follow the defect's charge, by about 1 eV for each unit.", "definitions": "A level is the Fermi level at which two relaxed charges are equal in energy, whatever barrier lies between them. A vertical level keeps the atoms of its first charge, and has no attraction between electron and hole. Each method's edges are its own highest filled and lowest empty levels of the same cell with nothing added. They can be tail states, and they and the film's own traps can lie on the miscoordinated atoms that a fast quench leaves. U is the level at which a charge gains an electron less that at which it loses one. It is given only at sites where every carrier is on or beside the defect, and the spin on the Nb changes in both steps with no bond between anions made or broken, so its mean needn't be the difference of the mean levels. A carrier counts as spread if under about half of it lies in a sphere of 15 atoms' volume. So small a cell can't hold a shallow, hydrogen-like state. A state with no unpaired electron is spin-restricted. Each method has its own state of each charge, which is the lowest that it found, except that one with a spread carrier has to be 0.7 eV lower to count, and one with a carrier trapped elsewhere 0.5 eV. Charges that weren't tried can be lower, as the film itself can trap further carriers. A bond is any contact within 0.45 Å of the covalent radii's sum that no third atom bridges at over 80°. Formation energies have the Fermi level at the method's own valence edge, and exchange atoms with bcc Nb and tetragonal In. They leave out what the glass itself gained, where undoing the defect shows a gain. If the Nb held all the change, its formal valence would be the charge plus 3.", "charges_tried": ["+2", "+1", "0", "−1"], "sites": 6, "levels": [{"charges": "+2/+1", "above_valence_edge_in_hse06_ev": null, "below_conduction_edge_in_hse06_ev": null, "above_valence_edge_by_site_in_hse06_ev": [null, null, null, null, null, null], "notes_on_hse06": ["At all 6 sites there is no value, as a carrier is spread over the cell at charge +1."]}, {"charges": "+1/0", "above_valence_edge_in_hse06_ev": null, "below_conduction_edge_in_hse06_ev": null, "above_valence_edge_by_site_in_hse06_ev": [null, null, null, null, null, null], "notes_on_hse06": ["At 5 of the 6 sites there is no value, as a carrier is spread over the cell at charge +1 and 0.", "At 1 of the 6 sites there is no value, as a carrier is spread over the cell at charge +1."]}, {"charges": "0/−1", "above_valence_edge_in_hse06_ev": null, "below_conduction_edge_in_hse06_ev": null, "above_valence_edge_by_site_in_hse06_ev": [null, null, null, null, null, null], "notes_on_hse06": ["At 5 of the 6 sites there is no value, as a carrier is spread over the cell at charge 0 and −1.", "At 1 of the 6 sites there is no value, as a carrier is spread over the cell at charge −1."]}, {"charges": "+2/0", "above_valence_edge_in_hse06_ev": {"mean": 2.56, "sites": 1}, "below_conduction_edge_in_hse06_ev": {"mean": -0.47, "sites": 1}, "above_valence_edge_by_site_in_hse06_ev": [null, 2.56, null, null, null, null], "above_valence_edge_in_r2scan_ev": {"mean": 1.81, "sites": 1}, "notes_on_hse06": ["At 5 of the 6 sites there is no value, as a carrier is spread over the cell at charge 0.", "At 1 of the 6 sites it lies above the conduction edge, so charge 0 is at best metastable.", "At 1 of the 6 sites a carrier lies mainly on the film's atoms beyond the defect's first neighbours at charge 0, in a trap that the film has anyway or that the defect made."]}], "states_in_hse06": [{"charge": "+2", "sites_where_it_is_the_lowest_of_the_charges_tried_somewhere_in_the_gap": 6, "sites_by_unpaired_electrons": {"0": 6}, "bonds_of_the_added_Nb": {"O": {"mean_number": 6.0, "mean_length_angstrom": 2.02}}, "formation_energy_in_r2scan_ev": {"mean": -6.5, "standard_deviation": 0.37, "sites": 6}}, {"charge": "+1", "sites_by_where_its_carriers_lie": {"some spread over the cell": 6}, "sites_where_it_is_the_lowest_of_the_charges_tried_somewhere_in_the_gap": 0}, {"charge": "0", "sites_by_where_its_carriers_lie": {"some spread over the cell": 5, "some trapped elsewhere in the film": 1}, "sites_where_it_is_the_lowest_of_the_charges_tried_somewhere_in_the_gap": 0, "sites_by_unpaired_electrons": {"0": 1}, "bonds_of_the_added_Nb": {"O": {"mean_number": 6.0, "mean_length_angstrom": 2.02}}, "formation_energy_in_r2scan_ev": {"mean": -2.37, "sites": 1}}, {"charge": "−1", "sites_by_where_its_carriers_lie": {"some spread over the cell": 6}, "sites_where_it_is_the_lowest_of_the_charges_tried_somewhere_in_the_gap": 0}], "film": {"cells": 6, "atoms_in_a_cell": {"In": 42, "O": 63}, "atoms_of_all_its_cells_by_number_of_bonds_in_r2scan": {"In": {"4": 3, "5": 90, "6": 153, "7": 6}, "O": {"3": 90, "4": 288}}, "density_in_r2scan_rvv10_g_per_cm3": 7.04, "static_dielectric_constant_in_r2scan": 15.31, "electronic_dielectric_constant_in_r2scan": 4.63, "gap_in_hse06_ev": 2.12, "gap_in_r2scan_ev": 1.12, "cells_found_to_trap_one_hole_stably_with_nothing_added_in_hse06": "6 of 6", "level_of_that_hole_above_valence_edge_in_hse06_ev": {"mean": 0.68, "standard_deviation": 0.09, "sites": 6}, "cells_found_to_trap_one_electron_stably_with_nothing_added_in_hse06": "0 of 6"}, "run_times": ["a batch of r²SCAN relaxations in our DFT code, 82 runs (105 atoms): 16 to 877 s each on 16 vCPUs (AMD EPYC).", "a batch of r²SCAN single points in our DFT code, 6 runs (105 atoms): 11 to 14 s each on 16 vCPUs (AMD EPYC).", "a batch of HSE06 relaxations in our DFT code, 40 runs (105 atoms): 90 to 2,238 s each on 16 vCPUs (AMD EPYC, Intel Xeon).", "a batch of HSE06 single points in our DFT code, 6 runs (105 atoms): 35 to 50 s each on 16 vCPUs (AMD EPYC)."]}